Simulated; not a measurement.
{"formula": "Sn5SbSe4", "space_group": "I4/m", "property": "electric field gradients and quadrupole couplings", "method": {"name": "r²SCAN+rVV10", "program": "dft", "known_error": "In our tests on 74 crystals, 83 quadrupole couplings of various elements lay typically 10% from the measured ones, and within 25% four times in five, though small ones can be far off."}, "notes": ["The gradients are for atoms at rest. Vzz is the tensor's principal value of largest size. A coupling is the size of eQVzz/h, for the isotope's tabulated quadrupole moment Q (Stone, IAEA, INDC(NDS)-0833, 2021). A site's number counts its element's sites in the structure's order.", "Spin–orbit coupling is left out, which can move the gradients at and beside Sn and Sb. In our tests it moved some heavy elements' by next to nothing, and Bi's in Bi₂Se₃ by over half."], "caution": "Some of these results are doubtful; see the notes after them.", "values": {"sites": {"Sn1": {"Vzz_1e21_V_per_m2": -19.2, "asymmetry": 0.0}, "Sn2": {"Vzz_1e21_V_per_m2": -8.41, "asymmetry": 0.28}, "Sb": {"Vzz_1e21_V_per_m2": 16.6, "asymmetry": 0.0, "Vzz_axis": "along c (towards a neighbouring Sn)", "isotope": "121Sb", "quadrupole_coupling_size_MHz": 218, "highest_NQR_line_MHz": 65.3}, "Se": {"Vzz_1e21_V_per_m2": -2.52, "asymmetry": 0.32}}}, "structure": {"cell": {"a": 9.545, "c": 5.957}, "sites": [["Sn", "2a", 0, 0, 0], ["Sn", "8h", 0.1996, 0.3945, 0], ["Sb", "2b", 0, 0, 0.5], ["Se", "8h", 0.1059, 0.7059, 0]], "relaxed_in": "r²SCAN+rVV10", "starting_structure": "a calculated one from the Alexandria database"}, "ground_state": {"method": "r²SCAN+rVV10", "program": "dft", "energy_above_hull_meV_per_atom": 57, "magnetic_order": "none"}, "notes_on_the_results": {"notes": ["By Löwdin's projections, Sb's p orbital along the axis of Vzz holds 1.06 electrons, and the two across it 1.20 each on average. These counts move charge from anions to cations, so they compare only between sites with like neighbours, and to about 0.03 electron. In our tests an imbalance of under 0.2 electron followed the gradient poorly.", "At Sn1, Sn2 and Se, a coarser mesh of k-points may change the gradient by up to a quarter, or by 0.04 × 10²¹ V/m² where it is small."]}, "run_times": {"this_property": ["r²SCAN+rVV10 single point with electric field gradients, 2 runs (10 atoms): 10 s (768 k-points) and 15 s (1,440 k-points) on 16 vCPUs (AMD EPYC).", "r²SCAN+rVV10 single point (10 atoms, 320 k-points): 8 s on 16 vCPUs (AMD EPYC).", "Together these used 8.8 vCPU-minutes."]}}